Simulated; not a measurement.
{"molecule": "Te(CF3)Cl", "what": "The cross section and rate for the ionisation of chloro(trifluoromethyl)tellurium by electrons, with its polarisability, in the gas", "formula": "CClF3Te", "ligands": {"CF3": "trifluoromethyl"}, "about": "Each species is calculated as one molecule in vacuum, in its lowest form found. Molecules are chosen to fill series, and some have never been made.", "series": ["The ions of M(CF3)Cl, in the gas", "The ions of TeClX, in the gas", "The ions of Te(CF3)X, in the gas", "The ions of Te(CF3)₂₋ₙClₙ, in the gas"], "method": {"structure": "The lowest form found of the neutral, a singlet, from starts that the learned potential OrbMol-v2 proposed. It was relaxed in ωB97X-D3(BJ), in PySCF.", "cross_section": "The binary-encounter-Bethe (BEB) model of Kim and Rudd (Phys. Rev. A 50, 3954), a formula with no fitted constant, on the binding and kinetic energies of Hartree–Fock orbitals from PySCF 2.15.1. Those are in def2-TZVP. The level with the largest share (93%) of the orbital that ωB97X-D3(BJ)'s ion lacks is moved to ωB97M-V's vertical ionisation energy, as is any that lies above that, and the others keep Hartree–Fock's energies, which are often too deep. The rates depend strongly on those levels, so they're rougher than the peak. It's the total over all the ions that a collision gives, but leaves out excitation followed by autoionisation. Orbitals of like energies are listed together. Atoms beyond Ne have that basis uncontracted, and SBKJC core potentials, after Huo and Kim (Chem. Phys. Lett. 319, 576). Ionisation from those cores is left out.", "on_G₀W₀'s_levels": "The same sum, on ωB97X-D3(BJ)'s orbitals in that basis, with their binding energies from PySCF's G₀W₀ (density-fitted, by analytic continuation), and with no level moved. Each estimates a band of the photoelectron spectrum, without spin–orbit coupling, though beyond about 20 eV a real band often breaks up into satellites. Levels that DFT puts deeper than 40 eV only keep DFT's energies, and are marked so. A level's make-up is Löwdin's, in the free atoms' orbitals.", "dipole_and_polarisability": "ωB97M-V without its VV10 term, in PySCF, with all electrons in x2c-TZVPPall and diffuse functions. The polarisability is the electronic part alone, from the dipole in small static fields."}, "checks_against_measurements": ["On 13 measured peak cross sections of main-group molecules (etchants, CO2 and halides of Si, Ga, Ge and Sn), BEB on Hartree–Fock's levels is off by a mean of 1.54 Å² (20.6%), and it misses the limits that were set beforehand (20% in values, 50% in their differences, and 85% of those with the right sign). Its mean signed error is -9.8%, and its largest is 3.71 Å². Its differences between related molecules are 38% off, and 10 of the 11 that are clearly not zero have the right sign. On those 13, BEB on G₀W₀'s levels is off by 22.7%, and misses the limits too. On 7 more (alcohols, oxides of nitrogen and C2H2), which are too few to judge, the two are off by 12.5% and 20.6%, or 16.1% and 19.5% with a rough value for SiMe4.", "The rates, and the cross sections away from the peak, aren't checked.", "On 240 measured photoelectron bands up to 20 eV, of 50 small closed-shell molecules with no metal (matched in order), G₀W₀ is off by a mean of 0.24 eV (1.6%) and at most 1.0 eV, which passes the limit of 3% that was set beforehand. On 58 measured first bands of closed shells, many with heavy atoms, G₀W₀ is off by a mean of 0.15 eV (1.3%) and at most 0.5 eV, which passes the limit of 3% that was set beforehand. Radicals' aren't checked.", "On 16 measured polarisabilities (of hydrides, halides, three metallocenes and OsO4), ωB97M-V is off by a mean of 0.31 Å³ (3.6%), which passes the limit of 6% that was set beforehand, as do its trends. It had no case like this one, so this counts as unchecked."], "vertical_ionisation_energy_eV": {"ωB97M-V": 9.24, "PBE0-D3(BJ)": 9.14, "r²SCAN-D4": 9.03, "B2GP-PLYP-D3(BJ)": 9.2, "CCSD(T)": 9.26}, "Hartree–Fock_orbitals_[binding_eV,kinetic_eV,electrons]": [[9.4, 15.7, 2, "moved to the ionisation energy"], [12.3, 33.6, 2], [13.7, 21.7, 4], [14.5, 35.2, 2], [18.1, 94.7, 2], [18.5, 90.8, 4], [19.7, 85.0, 4], [20.6, 47.3, 2], [22.8, 75.8, 4], [23.9, 42.8, 2], [27.0, 71.6, 2], [30.3, 13.9, 2], [44.9, 105.2, 4], [47.4, 91.6, 2], [313.7, 436.5, 2], [717.1, 1013.4, 6]], "BEB_cross_section_Å²": {"10 eV": 0.176, "12 eV": 0.645, "15 eV": 1.66, "20 eV": 3.69, "30 eV": 7.05, "50 eV": 10.2, "70 eV": 11.1, "100 eV": 11.1, "200 eV": 9.19, "500 eV": 5.65, "1000 eV": 3.5}, "its_peak": {"eV": 83, "Å²": 11.2}, "BEB_rate_coefficient_for_Maxwellian_electrons_m³_per_s": {"kT = 2 eV": {"value": 3.3e-16, "with_the_methods'_highest_and_lowest_ionisation_energies": [3.3e-16, 3.7e-16]}, "kT = 3 eV": {"value": 2.4e-15, "with_the_methods'_highest_and_lowest_ionisation_energies": [2.3e-15, 2.6e-15]}, "kT = 5 eV": {"value": 1.4e-14, "with_the_methods'_highest_and_lowest_ionisation_energies": [1.4e-14, 1.5e-14]}, "kT = 10 eV": {"value": 7.3e-14, "with_the_methods'_highest_and_lowest_ionisation_energies": [7.3e-14, 7.5e-14]}}, "on_G₀W₀'s_levels": {"G₀W₀_levels_[binding_eV,kinetic_eV,electrons,make-up]": [[9.1, 17.2, 2, "81% Te 5p"], [11.6, 39.1, 2, "44% Cl 3p"], [12.7, 21.8, 2, "83% Cl 3p"], [13.0, 30.3, 2, "57% Cl 3p, 23% Te 5p"], [13.7, 31.7, 2, "54% Cl 3p, 21% Te 5p"], [15.5, 96.6, 2, "100% F 2p"], [16.1, 90.2, 4, "96% F 2p"], [17.1, 85.3, 4, "99% F 2p"], [18.5, 50.9, 2, "50% F 2p, 24% Te 5s"], [20.5, 77.7, 4, "75% F 2p"], [21.3, 41.7, 2, "33% Te 5s, 31% F 2p"], [23.7, 65.7, 2, "39% F 2p"], [25.8, 13.7, 2, "77% Cl 3s"], [38.4, 105.6, 4, "82% F 2s"], [41.1, 89.9, 2, "69% F 2s, 20% C 2s"], [287.0, 436.0, 2, "100% C 1s", "DFT's"], [675.2, 1012.8, 6, "100% F 1s", "DFT's"]], "BEB_cross_section_Å²": {"10 eV": 0.202, "12 eV": 0.698, "15 eV": 1.96, "20 eV": 4.4, "30 eV": 8.32, "50 eV": 11.8, "70 eV": 12.7, "100 eV": 12.6, "200 eV": 10.4, "500 eV": 6.35, "1000 eV": 3.92}, "its_peak": {"eV": 81, "Å²": 12.8}, "BEB_rate_coefficient_for_Maxwellian_electrons_m³_per_s": {"kT = 2 eV": 3.8e-16, "kT = 3 eV": 2.7e-15, "kT = 5 eV": 1.7e-14, "kT = 10 eV": 8.5e-14}, "agreement": "Its first level, at 9.13 eV, is 1% below ωB97M-V's vertical ionisation energy without its spin–orbit shift. Its peak is 14% above that on Hartree–Fock's levels, and its rate at kT = 3 eV is 16% above theirs."}, "in_ωB97M-V": {"dipole_moment_D": 1.9, "mean_polarisability_Å³": 10.3}, "atoms_in_ωB97X-D3(BJ)_Å": "Te 0.000 0.000 0.000; F -0.491 -0.601 -2.846; C -0.184 0.463 -2.101; F -1.186 1.357 -2.213; F 0.921 1.008 -2.614; Cl 1.778 -1.441 -0.310", "run_times": ["ωB97X-D3(BJ) relaxations of a neutral species, with its vibrations, and its single points in four functionals and with spin–orbit coupling, and its ions at that structure, its Hartree–Fock orbitals and its dipole in small fields, in PySCF (6 atoms): 386 s on 8 vCPUs (AMD EPYC).", "ωB97X-D3(BJ) single points of a neutral and its cation, with the neutral's Hartree–Fock orbitals and G0W0 levels, in PySCF (6 atoms): 46 s on 4 vCPUs (Intel Xeon)."]}